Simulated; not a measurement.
{"material": "amorphous SiO₂/largely crystalline HfO₂ with an oxide layer of 75% In and 25% Ho", "family": "dipole layers between amorphous silica and largely crystalline hafnia", "design": {"dopant": "Ho", "codopant": "In", "share": 75}, "added_cations_1e14_per_cm2": {"Ho": 1.81, "In": 5.44}, "method": "Learned potentials made this structure. NEP89 quenched the two films, and PET-MAD relaxed them, and then, with every mass set to 25 u, melted the middle of the stack at 5000 K, held it at 3200 K for 4.5 ps, cooled it to 1400 K in 9 ps and then to 100 K, and relaxed it. r²SCAN in our DFT code at 500 eV (PAW, Γ point, dipole correction) then relaxed it for up to 12 steps, towards 0.12 eV/Å. Atoms tagged 0 stayed where the potentials put them, and those tagged 2 moved as one body. The undoped stacks' and crystalline oxides' values were calculated beforehand in our DFT code, with the same PAW files. A threshold shift is the vacuum step of a blank, which is the same stack with a layer of HfO₂, less this stack's. The learned potential is poor for open 4f shells, so it melted Y in place of Ho, and only the DFT relaxation tells the two apart. There Ho is trivalent, with its 4f electrons held in the core, so their levels are left out of the gap.", "check_against_measurements": "This method missed its check: for six elements, differences between mean shifts were 0.32 V off, where 0.25 was allowed and predicting no change gives 0.44. That supports a large change's direction, and not its size. The other quantities are unchecked. No measured shift was compared for Ho. No measured shift was compared for In.", "limits": "There is no silicon channel, gate metal or fixed charge, and the layer was put at the interface by hand. The potentials have no explicit long-range electrostatics. PET-MAD's energies favour large dipoles more than r²SCAN's do, so it probably exaggerates differences between layers. The slab's free faces can set its gap. The melt's height is fixed by an assumed volume for each oxide, which the added thickness mostly repeats.", "note": "This is one small glass. Its step scatters from glass to glass by 0.6 to 1.2 V, depending on the layer, so only the mean of many is a prediction. A state's shares are as our DFT code divides it among the atoms, and another division would give other shares.", "caution": "Some of these results are doubtful; see the notes after them.", "zero_of_the_shifts": "The blank only adds HfO₂ to HfO₂, which should shift nothing, yet its vacuum step lies 0.26 ± 0.05 V from that of the stack with no layer, for an unknown cause. So the zero of these shifts is unsure by about that much, and those from the blank were mostly more negative than the measured ones. This layer's mean shift is negative from the blank and positive from the stack with no layer, so the calculation doesn't show which way it moves a threshold.", "threshold_shift_of_all_cells_V": {"mean": -0.193, "standard_error": 0.067, "cells": 126, "mean_from_the_stack_with_no_layer": 0.059}, "left_out_of_the_mean_because": "the gap was under 0.2 eV", "r2SCAN": {"vacuum_step_hafnia_less_silica_eV": -2.346, "slab_gap_eV": 0.049, "highest_filled_state_shares": {"Si": 0.04, "O": 0.96, "Hf": 0.0, "In": 0.0, "Ho": 0.0}, "lowest_empty_state_shares": {"Si": 0.04, "O": 0.57, "Hf": 0.03, "In": 0.35, "Ho": 0.01}, "threshold_shift_V": 0.494, "largest_force_left_eV_per_angstrom": 0.069, "dopants": {"Ho": {"effective_coordination_number": 5.12, "oxygen_bond_angstrom": 2.247, "share_of_its_oxygens_on_Si": 0.36, "share_of_its_oxygens_on_Hf": 0.73}, "In": {"effective_coordination_number": 5.02, "oxygen_bond_angstrom": 2.146, "share_of_its_oxygens_on_Si": 0.56, "share_of_its_oxygens_on_Hf": 0.56}}, "Si_O_Si_bridges": 41, "oxygens_on_one_Si": 14, "O_O_bonds": 0}, "structure_from_the_learned_potentials": {"cell_angstrom": [10.5, 10.5, 29.0], "elements": "Si Si Si O O O O O Si O O O O O O O O O Si O Si O O O Si O O O O O Si O Si O O Si Si O Si Si Si O O O Si O O O Si O O Si O Si Si O O O O O O O O Si O O O Si Si O Si Si Hf O O Hf Hf O Hf O O O O O O Hf O Hf O Hf Hf O O Hf Hf O O O O Hf O O Hf O O O O Hf Hf Hf O Hf O O O O O Hf O O O O O Hf O Hf Hf O Hf O O O Hf O Hf O O O O O Hf O O O O In In O In In In O Ho O O O O Ho In O O O O O", "tags": "10100011001001011011010010101011010110001111011001101101000110010101100012212221222112122222121212221112112111221111212111212122111122222121112111111111111111111111", "positions_angstrom": [[4.645, 8.533, 11.255], [5.356, 6.507, 5.856], [5.594, 1.56, 9.201], [4.18, 5.397, 5.694], [1.628, 4.806, 5.623], [1.114, 8.47, 7.79], [5.122, 2.331, 10.604], [5.945, 2.942, 13.444], [8.049, 5.33, 6.067], [6.78, 2.412, 8.52], [1.74, 1.919, 13.787], [6.089, 2.103, 6.003], [2.906, 4.525, 7.919], [4.114, 1.292, 12.745], [0.042, 10.028, 5.991], [4.4, 4.93, 13.194], [4.491, 7.206, 12.208], [6.75, 5.894, 5.262], [2.899, 5.568, 9.141], [5.888, 9.27, 11.986], [1.043, 8.726, 6.197], [5.273, 8.065, 9.853], [2.514, 9.02, 5.638], [9.442, 9.755, 8.324], [0.817, 1.992, 12.418], [4.476, 9.098, 7.542], [3.215, 9.288, 11.232], [7.927, 3.803, 6.576], [3.205, 10.289, 14.682], [8.487, 1.21, 6.772], [8.57, 5.385, 11.222], [1.481, 0.796, 11.504], [0.017, 8.71, 8.947], [10.137, 5.778, 11.782], [3.513, 2.834, 5.982], [3.215, 1.314, 14.099], [9.903, 7.225, 15.129], [0.571, 7.324, 5.537], [4.574, 1.642, 6.355], [4.758, 7.742, 8.376], [5.452, 2.021, 12.189], [9.802, 1.691, 12.73], [6.261, 0.162, 9.79], [6.863, 1.133, 12.128], [0.358, 5.767, 5.976], [1.044, 3.466, 11.718], [0.685, 9.019, 10.408], [5.62, 6.753, 7.438], [9.351, 6.058, 8.502], [1.441, 5.418, 9.873], [8.82, 5.05, 9.651], [4.083, 9.208, 5.961], [3.927, 5.296, 10.431], [1.059, 5.052, 11.407], [9.804, 0.37, 7.195], [9.682, 7.393, 9.368], [4.896, 7.964, 5.236], [0.142, 5.61, 7.597], [4.504, 1.344, 7.96], [8.44, 9.672, 11.28], [0.766, 3.771, 17.606], [0.369, 1.413, 7.899], [4.37, 0.25, 5.537], [3.752, 5.731, 11.999], [9.456, 5.36, 5.241], [1.004, 8.97, 12.859], [3.315, 7.041, 8.542], [1.664, 9.706, 11.528], [6.985, 10.262, 11.206], [8.207, 6.273, 7.388], [3.06, 4.377, 6.295], [7.349, 2.369, 6.984], [6.404, 7.561, 18.638], [9.909, 5.166, 23.708], [6.412, 7.973, 23.763], [8.212, 10.071, 19.595], [1.163, 9.124, 23.332], [9.911, 10.416, 23.709], [8.16, 3.873, 23.336], [3.156, 8.281, 16.269], [1.161, 7.654, 21.941], [1.159, 5.129, 21.75], [2.91, 5.166, 23.703], [8.272, 3.428, 17.935], [8.86, 7.548, 13.94], [2.911, 1.29, 22.233], [2.834, 9.158, 19.338], [8.163, 9.123, 23.336], [6.408, 2.723, 23.764], [6.41, 1.287, 22.238], [1.16, 3.874, 23.331], [8.158, 2.402, 21.95], [9.859, 6.226, 19.94], [2.912, 6.54, 22.233], [8.044, 4.753, 19.642], [4.669, 10.379, 21.751], [0.872, 6.619, 14.623], [2.912, 7.976, 23.759], [4.666, 5.13, 21.752], [4.661, 3.874, 23.334], [2.948, 1.016, 20.198], [9.952, 3.718, 19.864], [1.267, 10.389, 19.658], [8.162, 7.653, 21.947], [4.519, 1.291, 18.15], [6.216, 3.712, 19.435], [8.16, 5.126, 21.753], [1.124, 5.002, 19.572], [4.915, 9.672, 16.001], [6.514, 1.898, 17.856], [4.664, 7.654, 21.945], [9.909, 1.288, 22.236], [5.055, 8.99, 17.922], [3.175, 4.527, 16.052], [1.211, 6.43, 17.949], [6.444, 6.206, 20.195], [8.16, 10.377, 21.754], [4.846, 4.042, 14.982], [6.41, 5.164, 23.71], [7.736, 5.968, 18.052], [8.038, 8.602, 18.107], [8.374, 0.927, 18.088], [1.159, 10.379, 21.749], [7.766, 4.66, 16.316], [9.914, 7.975, 23.759], [4.648, 10.345, 19.604], [4.665, 9.124, 23.334], [1.159, 2.403, 21.942], [9.925, 2.269, 18.452], [10.191, 9.128, 19.407], [6.475, 0.979, 19.882], [3.851, 2.191, 15.289], [6.412, 6.537, 22.237], [4.662, 2.404, 21.944], [9.91, 6.538, 22.235], [6.411, 10.414, 23.712], [2.912, 10.416, 23.702], [6.223, 0.606, 16.351], [2.909, 2.726, 23.757], [1.122, 1.133, 18.026], [4.624, 4.912, 19.684], [2.83, 6.255, 20.116], [9.911, 2.725, 23.761], [9.928, 1.055, 20.126], [7.893, 4.201, 11.983], [3.083, 7.484, 18.189], [8.159, 2.709, 13.332], [2.948, 3.878, 19.193], [9.803, 7.496, 18.146], [1.256, 5.237, 16.159], [1.75, 8.698, 14.881], [6.423, 5.473, 15.015], [2.815, 2.534, 17.476], [10.393, 8.514, 16.006], [4.779, 6.258, 18.192], [2.164, 5.845, 12.289], [5.896, 8.47, 14.928], [6.566, 7.062, 13.545], [9.543, 8.104, 11.966], [6.403, 8.979, 20.048], [6.01, 3.481, 16.581], [9.424, 6.068, 16.172], [8.71, 3.481, 15.117], [7.843, 6.799, 11.584]]}, "structure_after_r2SCAN": {"cell_angstrom": [10.5, 10.5, 29.0], "elements": "Si Si Si O O O O O Si O O O O O O O O O Si O Si O O O Si O O O O O Si O Si O O Si Si O Si Si Si O O O Si O O O Si O O Si O Si Si O O O O O O O O Si O O O Si Si O Si Si Hf O O Hf Hf O Hf O O O O O O Hf O Hf O Hf Hf O O Hf Hf O O O O Hf O O Hf O O O O Hf Hf Hf O Hf O O O O O Hf O O O O O Hf O Hf Hf O Hf O O O Hf O Hf O O O O O Hf O O O O In In O In In In O Ho O O O O Ho In O O O O O", "tags": "10100011001001011011010010101011010110001111011001101101000110010101100012212221222112122222121212221112112111221111212111212122111122222121112111111111111111111111", "positions_angstrom": [[4.67, 8.488, 11.237], [5.356, 6.507, 5.856], [5.598, 1.552, 9.177], [4.18, 5.397, 5.694], [1.628, 4.806, 5.623], [1.114, 8.47, 7.79], [5.17, 2.343, 10.576], [6.04, 2.881, 13.415], [8.049, 5.33, 6.067], [6.78, 2.412, 8.52], [1.801, 1.929, 13.692], [6.089, 2.103, 6.003], [2.906, 4.525, 7.919], [4.177, 1.283, 12.666], [0.042, 10.028, 5.991], [4.454, 4.815, 13.064], [4.508, 7.163, 12.195], [6.75, 5.894, 5.262], [2.898, 5.571, 9.121], [5.913, 9.224, 11.965], [1.043, 8.726, 6.197], [5.312, 8.018, 9.845], [2.514, 9.02, 5.638], [9.442, 9.755, 8.324], [0.867, 1.949, 12.324], [4.476, 9.098, 7.542], [3.253, 9.248, 11.173], [7.927, 3.803, 6.576], [3.268, 10.309, 14.595], [8.487, 1.21, 6.772], [8.594, 5.298, 11.191], [1.581, 0.795, 11.403], [0.017, 8.71, 8.947], [10.15, 5.736, 11.761], [3.513, 2.834, 5.982], [3.269, 1.323, 14.002], [9.965, 7.239, 14.984], [0.571, 7.324, 5.537], [4.574, 1.642, 6.355], [4.758, 7.742, 8.376], [5.524, 2.006, 12.139], [9.879, 1.56, 12.674], [6.228, 0.134, 9.758], [6.907, 1.074, 12.072], [0.358, 5.767, 5.976], [1.036, 3.439, 11.659], [0.704, 8.995, 10.395], [5.62, 6.753, 7.438], [9.351, 6.058, 8.502], [1.448, 5.456, 9.862], [8.852, 5.011, 9.618], [4.083, 9.208, 5.961], [3.948, 5.278, 10.378], [1.074, 5.023, 11.375], [9.804, 0.37, 7.195], [9.683, 7.388, 9.385], [4.896, 7.964, 5.236], [0.142, 5.61, 7.597], [4.504, 1.344, 7.96], [8.432, 9.589, 11.179], [0.874, 3.725, 17.424], [0.369, 1.413, 7.899], [4.37, 0.25, 5.537], [3.777, 5.687, 11.942], [9.456, 5.36, 5.241], [1.066, 9.006, 12.808], [3.315, 7.041, 8.542], [1.712, 9.703, 11.468], [6.992, 10.21, 11.14], [8.207, 6.273, 7.388], [3.06, 4.377, 6.295], [7.349, 2.369, 6.984], [6.504, 7.545, 18.433], [10.012, 5.114, 23.483], [6.515, 7.921, 23.539], [8.319, 10.037, 19.373], [1.266, 9.072, 23.108], [10.014, 10.364, 23.484], [8.263, 3.821, 23.112], [3.266, 8.26, 16.09], [1.264, 7.602, 21.717], [1.262, 5.078, 21.525], [3.013, 5.114, 23.479], [8.374, 3.404, 17.751], [8.892, 7.581, 13.829], [3.014, 1.238, 22.009], [2.932, 9.105, 19.132], [8.266, 9.071, 23.112], [6.511, 2.671, 23.54], [6.513, 1.235, 22.014], [1.263, 3.822, 23.107], [8.261, 2.35, 21.726], [9.96, 6.182, 19.727], [3.015, 6.488, 22.009], [8.153, 4.714, 19.434], [4.772, 10.327, 21.526], [0.932, 6.651, 14.471], [3.015, 7.924, 23.534], [4.769, 5.078, 21.527], [4.764, 3.822, 23.11], [3.044, 0.978, 19.969], [10.066, 3.666, 19.663], [1.371, 10.34, 19.434], [8.264, 7.601, 21.723], [4.617, 1.256, 17.932], [6.317, 3.679, 19.243], [8.263, 5.075, 21.529], [1.233, 4.942, 19.349], [5.001, 9.709, 15.84], [6.62, 1.876, 17.652], [4.766, 7.602, 21.721], [10.012, 1.236, 22.012], [5.164, 8.991, 17.734], [3.261, 4.524, 15.929], [1.309, 6.371, 17.745], [6.542, 6.172, 19.978], [8.263, 10.326, 21.53], [4.931, 4.042, 14.87], [6.513, 5.112, 23.486], [7.831, 5.939, 17.86], [8.146, 8.569, 17.913], [8.479, 0.894, 17.874], [1.262, 10.327, 21.525], [7.859, 4.654, 16.135], [10.017, 7.923, 23.535], [4.739, 10.312, 19.388], [4.768, 9.072, 23.11], [1.262, 2.351, 21.718], [10.029, 2.233, 18.232], [10.293, 9.088, 19.205], [6.575, 0.94, 19.661], [3.914, 2.196, 15.188], [6.515, 6.485, 22.013], [4.764, 2.352, 21.72], [10.013, 6.487, 22.011], [6.514, 10.362, 23.488], [3.015, 10.364, 23.478], [6.338, 0.638, 16.119], [3.012, 2.674, 23.533], [1.232, 1.099, 17.811], [4.738, 4.883, 19.461], [2.938, 6.215, 19.896], [10.014, 2.673, 23.537], [10.032, 1.013, 19.904], [7.98, 4.061, 11.916], [3.169, 7.424, 17.968], [8.243, 2.581, 13.268], [3.063, 3.838, 18.996], [9.918, 7.461, 17.938], [1.316, 5.18, 15.931], [1.811, 8.713, 14.773], [6.499, 5.482, 14.865], [2.9, 2.498, 17.299], [10.454, 8.509, 15.896], [4.896, 6.234, 17.971], [2.198, 5.775, 12.272], [5.999, 8.491, 14.822], [6.638, 7.082, 13.438], [9.569, 8.04, 11.844], [6.507, 8.942, 19.853], [6.116, 3.485, 16.437], [9.491, 6.063, 16.003], [8.854, 3.465, 14.992], [7.836, 6.694, 11.541]]}, "notes_on_the_results": {"known_limit": "Where our DFT code holds a lanthanide's 4f shell in the core, it uses pslibrary's PAW files with an added f projector. That projector was set by agreement with VASP, so a repeat in VASP isn't wholly independent. "}, "run_times": ["melt and quench of 2 cells with the learned potential PET-MAD, 64 runs (164 atoms): 1,989 to 6,169 s each on 4 vCPUs (AMD EPYC, Intel Xeon).", "r²SCAN relaxation in our DFT code, 128 runs (164 atoms): 141 to 1,187 s each on 16 vCPUs (AMD EPYC, Intel Xeon).", "HSE06 single point in our DFT code, 4 runs (164 atoms): 423 to 1,317 s each on 16 vCPUs (AMD EPYC, Intel Xeon)."]}